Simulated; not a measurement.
{"formula": "La4CuAl3O12", "space_group": "Im-3m", "property": "orbital make-up of the electronic states", "method": {"name": "r²SCAN, with Löwdin's projections of the states", "program": "our DFT code", "known_error": "In our tests on 61 crystals, our DFT code and VASP agreed within 0.05 eV on a centre and 1 point on a share nine times in ten, but another choice of orbitals often changes a share by 10 to 60% of itself, and typically moves a centre by 0.1 eV, or by 0.3 for an early metal's d and 0.7 for a metal's p."}, "notes": ["Our DFT code projects the states on free atoms' orbitals, made orthogonal by Löwdin's method, and our own script averages over energy, so counts and shares are approximate.", "A shell's centre is the mean energy of the middle 80% of its filled states, over all its element's atoms, and its marks are the means around their 10% and 90% points. Its count includes its share of the bonds, so a formally empty shell has one too.", "What a shell has below the lowest energy that is counted, as in the 2s bands of N, O and F, is left out, so its count can be short.", "Energies are from the valence-band top, and states are counted down to −12 eV. A shell may have gaps between its marks, so its centre is a mean and needn't be a level. Weight in a distant band can pull a mark far out, and the centre too.", "The shares of the highest filled and the lowest empty state are means over any states that are degenerate with them. Those within 0.3 eV can differ, since a flatter band nearby can outweigh that state.", "The rest of the states lies in shells that aren't named, such as most elements' outer s, or in no orbital, as between the atoms. Most metals' empty p shells aren't projected on, so their neighbours' counts and shares take in part of that weight.", "The d shell of La is wide enough to take in part of the neighbours' states, so its weight in the filled states can be too high.", "The f shell of La is empty in the free atom, so its count is mixed in from other states, and its weight in the filled states depends much on the projection.", "The remaining notes are on the crystal's structure and ground state.", "r²SCAN can choose the wrong magnetic order, or give one to a crystal that really has none."], "caution": "The crystal's structure or ground state is in some doubt; see the notes after the results.", "values": {"filled_shells": {"La 5d": {"electrons_per_atom": 1.1, "centre_eV": -2.7, "lower_mark_eV": -4.9, "upper_mark_eV": -1.0}, "La 4f": {"electrons_per_atom": 0.2, "centre_eV": -1.69, "lower_mark_eV": -4.2, "upper_mark_eV": -0.5}, "Cu 3d": {"electrons_per_atom": 8.8, "centre_eV": -3.71, "lower_mark_eV": -5.7, "upper_mark_eV": -1.1}, "Al 3p": {"electrons_per_atom": 0.6, "centre_eV": -4.07, "lower_mark_eV": -5.7, "upper_mark_eV": -1.7}, "O 2p": {"electrons_per_atom": 5.0, "centre_eV": -2.3, "lower_mark_eV": -5.0, "upper_mark_eV": -0.5}}, "shares_within_0.3_eV_of_the_valence_band_top_percent": {"O 2p": 85, "Cu 3d": 9, "La 5d": 1, "La 4f": 1, "the rest": 2}, "shares_within_0.3_eV_of_the_conduction_band_bottom_percent": {"Cu 3d": 48, "O 2p": 44, "Al 3p": 1, "the rest": 6}, "shares_of_the_highest_filled_state_percent": {"O 2p": 83, "Cu 3d": 13, "La 5d": 1, "the rest": 3}, "shares_of_the_lowest_empty_state_percent": {"Cu 3d": 50, "O 2p": 41, "Al 3p": 1, "La 4f": 1, "the rest": 7}}, "structure": {"cell": {"a": 7.61}, "sites": [["La", "8c", 0.25, 0.25, 0.25], ["Cu", "2a", 0, 0, 0], ["Al", "6b", 0, 0.5, 0.5], ["O", "12d", 0.25, 0, 0.5], ["O", "12e", 0.255, 0, 0]], "relaxed_in": "r²SCAN", "starting_structure": "a calculated one from the Alexandria database"}, "ground_state": {"method": "r²SCAN", "program": "our DFT code", "energy_above_hull_meV_per_atom": 37, "magnetic_order": "antiferromagnetic"}, "notes_on_the_results": {"notes": ["The remaining notes are on the crystal's structure and ground state.", "Without a U, the gap in r²SCAN of a compound with moments on an open d shell can be several times too narrow."]}, "run_times": {"this_property": ["Our DFT code, r²SCAN single point with density of states (40 atoms, 48 k-points, 486-point k-mesh for the density of states, spin-polarised): 81 s on 16 vCPUs (AMD EPYC)."]}}